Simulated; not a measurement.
{"formula": "Y2(CN2)NCl", "space_group": "Cmmm", "property": "spin–orbit splittings at the band edges", "method": {"name": "r²SCAN with spin–orbit coupling", "program": "dft", "known_error": "In our tests on 11 semiconductors with no atom heavier than tellurium, r²SCAN's split-off energies were typically 5% under the measured ones (in Carrier and Wei, arXiv:cond-mat/0403409), while its gaps are usually too narrow, and its spin splittings have had only one test against measurement (Sakano et al., arXiv:1205.3005)."}, "notes": ["The bands, and so the gap, were made self-consistent with spin–orbit coupling, with no atom moved.", "The crystal has an inversion, which with time reversal keeps every level twofold, so no band's spins are split.", "Coordinates of k are in the reciprocal axes of the conventional cell.", "The remaining notes are on the crystal's structure and ground state.", "The gap in r²SCAN is typically 20 to 30% too narrow, by our tests."], "structure": {"cell": {"a": 9.128, "b": 13.002, "c": 3.692}, "sites": [["Y", "4g", 0.2153, 0, 0], ["Y", "4j", 0, 0.3676, 0.5], ["C", "4e", 0.25, 0.25, 0], ["N", "4h", 0.3437, 0, 0.5], ["N", "8p", 0.1683, 0.3245, 0], ["Cl", "4j", 0, 0.1224, 0.5]], "relaxed_in": "r²SCAN", "starting_structure": "a calculated one, made by putting other elements into a structure from the Materials Project or the Crystallography Open Database and relaxing it with the learned potential PET-OMat"}, "values": {"r²SCAN_gap_without_the_coupling_eV": 2.27, "r²SCAN_gap_with_the_coupling_eV": 2.27, "valence_top_at": "zone-boundary point k = (0, 0, 0.5)", "conduction_bottom_at": "zone-boundary point k = (0, 1, 0)", "valence_spin_splitting_meV": 0, "valence_spin_splitting_coefficient_α_eV_Å": 0, "conduction_spin_splitting_meV": 0, "conduction_spin_splitting_coefficient_α_eV_Å": 0}, "ground_state": {"method": "r²SCAN", "program": "dft", "energy_above_hull_meV_per_atom": 0, "magnetic_order": "none"}, "notes_on_the_results": {"notes": ["Without the coupling, neither edge is a threefold level that lies clear of the other bands, so no split-off energy is given."]}, "run_times": {"this_property": ["r²SCAN+SOC single point with band energies (14 atoms, 40 k-points, with a search for the band edges over many further k-points): 13 s on 16 vCPUs (Intel Xeon)."]}}